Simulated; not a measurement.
{"formula": "Bi2FeO6", "space_group": "P4_2/mnm", "property": "magnetocrystalline anisotropy and orbital moments", "method": {"name": "r²SCAN with spin–orbit coupling, by second variation with a local stand-in for r²SCAN's exchange–correlation kernel in the spins' response", "program": "dft", "known_error": "On 20 ferromagnetic metals in our tests, given their measured structures and orders, it had the measured easy direction for 15 and the anisotropy constant within a factor of two for 10, but another order can reverse its sign."}, "notes": ["The finest k-mesh has 1,728 points, with 134 empty bands and a smearing of 0.1 eV.", "An element's sites are numbered as they come in the structure.", "The remaining notes are on the crystal's structure and ground state.", "r²SCAN+U can choose the wrong magnetic order, or give one to a crystal that really has none."], "caution": "The crystal's structure or ground state is in some doubt; see the notes after the results.", "values": {"anisotropy_constant_MJ_per_m3": null}, "structure": {"cell": {"a": 4.876, "c": 9.916}, "sites": [["Bi", "4e", 0, 0, 0.3335], ["Fe", "2a", 0, 0, 0], ["O", "4f", 0.2962, 0.2962, 0], ["O", "8j", 0.3122, 0.3122, 0.3415]], "relaxed_in": "r²SCAN+U (U = 2.5 eV on Fe)", "starting_structure": "a guess, made by putting other elements into another crystal's structure, and relaxing or resizing it with learned potentials"}, "ground_state": {"method": "r²SCAN+U", "program": "dft", "energy_above_hull_meV_per_atom": 65, "magnetic_order": "ferromagnetic"}, "notes_on_the_results": {"notes": ["None of the figures below is given as a value, since it is an oxide or a halide that comes out as a metal, which is often false and then spoils the anisotropy.", "Spin–orbit coupling is added to the collinear state by second variation. In r²SCAN the spin moments within atomic spheres are Fe 3.80, O1 0.05, O2 0.05 μB. This calculation leaves out the U, so its moments and gap differ from the ground state's. The net spin moment gives μ₀M = 0.43 T.", "The easy axis comes out as c. Spins at right angles to it, along a, cost 0.48 meV per magnetic atom more, so K = 0.66 MJ/m³, to within about 0.01 from the k-points and their smearing.", "Orbital moments within atomic spheres, in second variation, with the spins along c and then along a, and positive where parallel to the atom's spin: Fe 0.017 and 0.016 μB.", "The remaining notes are on the crystal's structure and ground state.", "The crystal comes out as a metal with its U, which suits insulators: a U favours moments, and an order of charges or orbitals that would open a gap can be missed."]}, "run_times": {"this_property": ["r²SCAN single point with force-theorem magnetic anisotropy, 2 runs (18 atoms, 216 k-points, spin-polarised): 46 s and 1.7 min (1,728-point k-mesh for the non-self-consistent bands) on 16 vCPUs (AMD EPYC).", "pymatgen, Ewald sums of magnetic dipoles: 1 s on 4 vCPUs (Intel Xeon).", "Together these used 40 vCPU-minutes."]}}